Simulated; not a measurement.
{"formula": "AgInSeS", "space_group": "Cc", "property": "point defect", "of": {"defect": "Se on S's site"}, "method": {"name": "r²SCAN+rVV10 supercell at one k-point, searched from several starting structures in PBEsol, corrected for its size, and set against HSE06's band edges", "program": "VASP 6.6.1, with our DFT code for the band edges and the permittivity, and pydefect 0.10.1 for the correction", "known_error": "This sort of defect wasn't checked systematically, but donors' levels deeper than 0.1 eV were 0.4 eV from measured ones on average, and anion vacancies' 0.6 eV; formation energies were 0.5 eV off for Schottky and Frenkel pairs, nearly all in halides, and a like calculation of neutral oxygen vacancies was 0.8 eV off."}, "notes": ["Charges from +2 to −2 were calculated, in a supercell of 48 atoms whose images lie 11.1 Å apart. There, at one mean-value k-point, away from Γ, VASP relaxed 13 defect structures with PBEsol, and then, with r²SCAN+rVV10, the best at each charge that the defect held. A relaxation stops, often at its first step in the second functional, once it is predicted to gain under 4 meV more in the first or 8 meV in the second, and that gain is counted. One that runs out of steps may have up to 50 meV left. The size correction (after Kumagai and Oba) uses a static permittivity of 10.2 to 11.0 by axis.", "An electron that might trap itself beside it wasn't sought. Only the nearest neighbours are listed, so longer bonds may be left out.", "The remaining notes are on the crystal's structure and ground state.", "r²SCAN+rVV10 puts Cu's and Ag's filled d levels too high, so such a compound's gap is typically 0.6 to 1.1 eV too narrow, and can close."], "values": {"host_band_gap_eV": 1.22, "stable_charges": [0], "transition_levels": [], "formation_energy_with_fermi_level_at_valence_band_top_eV": {"0": 0.0}, "formation_energy_with_fermi_level_in_mid_gap_eV": 0.0, "growth_for_these_energies": {"favours_the_defect": "most", "chemical_potentials_from_elements_at_0_K_eV": {"Se": -0.37, "S": -0.5}, "in_equilibrium_with": ["solid AgInSe₂ from the Materials Project"]}}, "structure": {"cell": {"a": 8.453, "b": 8.481, "c": 7.111, "beta": 126.01}, "sites": [["Ag", "4a", 0, 0.1519, 0], ["In", "4a", 0.0113, 0.3753, 0.504], ["Se", "4a", 0.1328, 0.1187, 0.746], ["S", "4a", 0.1329, 0.3884, 0.2602]], "relaxed_in": "r²SCAN+rVV10", "starting_structure": "a calculated one from the Open Quantum Materials Database"}, "ground_state": {"method": "r²SCAN+rVV10", "program": "our DFT code", "energy_above_hull_meV_per_atom": 5, "magnetic_order": "none"}, "notes_on_the_results": {"notes": ["Aligned by the mean electrostatic potential, HSE06's valence-band top lies 0.39 eV below r²SCAN+rVV10's, and its conduction-band bottom 0.23 eV above r²SCAN+rVV10's, whose gap is 0.60 eV with the supercell's settings. Unless it is said below, a deep level stays put while those edges move, so its depth changes by that edge's shift.", "The defect is neutral at every Fermi level, with no level in the gap.", "At a charge of 0, it has 2 In at 2.58 Å and 2 Ag at 2.61 to 2.65 Å, where S had 2 In at 2.49 Å and 2 Ag at 2.50 to 2.54 Å.", "These energies put the crystal 5 meV per atom above its competing phases of other formulas, which is within the functional's error, so it is taken as level with them, which narrows the chemical potentials' range or fixes them."]}, "run_times": {"this_property": ["Our DFT code, r²SCAN single point, 2 runs (8 atoms): 11 s (48 k-points) and 23 s (200 k-points) on 4 vCPUs (AMD EPYC).", "Our DFT code, r²SCAN single point with band energies (8 atoms, 120 k-points, bands at 172 k-points): 20 s on 16 vCPUs (AMD EPYC).", "Our DFT code, r²SCAN single point with band energies, 2 runs (8 atoms): 12 s (100 k-points, bands at 4 k-points) and 19 s (120 k-points, bands at 5 k-points) on 4 vCPUs (AMD EPYC).", "Our DFT code, HSE06 single point with band energies (8 atoms, 75 k-points, bands at 1 k-point): 78 s on 16 vCPUs (AMD EPYC).", "Our DFT code, r²SCAN DFPT Γ-point phonons, permittivity and Born charges with their ground state (8 atoms, 200 k-points, further k-points of its own for the field's response): 2.6 min on 16 vCPUs (AMD EPYC).", "pydefect, finite-size charge corrections, 12 runs: 2 to 3 s each on 4 vCPUs, summing to 31 s.", "Its runs, timed or not, include those on the perfect crystal, and any on an element, but not those behind its hull of competing phases."]}}